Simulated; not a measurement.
{"material": "amorphous Ta₀.₉Al₀.₁O₂.₄ on GaN", "family": "amorphous insulators on GaN and silicon carbide", "design": {"channel": "GaN", "host": "Ta", "guest": "Al", "share": 0.1, "nitrogen": 0}, "what": "one periodic stack of amorphous Ta₀.₉Al₀.₁O₂.₄ and GaN(0001), with two interfaces", "formula": "Al3Ga120Ta27H18N120O81", "method": "Quenched from the melt with the learned potential PET-MAD, and partly relaxed in r²SCAN with the channel's inner planes held. The barriers use this stack's line-up, HSE06 edges for the channel, and dielectric-dependent PBE0 edges for the vibrating glass. The channel is two mirrored halves, whose backs are capped with hydrogen and face each other across a gap.", "check_against_measurements": {"summary": "Barriers for holes were compared with 18 photoemission values from three groups, mostly of simple oxides on GaN. A change of insulator within one group's values was 0.63 eV off, against 1.03 eV for predicting no change, but among the metal oxides alone it was hardly better than predicting no change. Barriers for electrons failed the same check (1.6 eV off, no better than no change), and oxynitrides, the interface's own dipole and the other properties are unchecked.", "properties": {"barrier for holes": {"bar": "missed, with an error in a change of 0.63 eV, where 0.5 was allowed and predicting no change gives 1.03", "least_change_taken_as_resolved": "0.65 eV"}}, "failed": {"barrier for electrons": "an error in a change of 1.63 eV, against a bar of 0.50 and 1.60 for predicting no change"}}, "known_limit": "Against 12 measured cases on GaN and SiC, ten of this method's conduction edges were within about 0.8 eV, as often high as low. MgO's was about 3 eV too low, and that of an oxide of Al and Ti 1.5 eV too high. So a change in the barrier for electrons between insulators was no better than predicting none.", "caveats": ["By our own rule, a cell is partly crystallised if its cations' strongest Bragg peak is over half a perfect crystal's. Glassy ones have 0.15 to 0.4 of it, and some lie between.", "The hybrid's gaps of these glasses can miss those of real films by about 2 eV either way. Silica's is 9.9 eV against a measured 8.9 (Afanas'ev and Stesmans, 2000), and MgO's barriers on GaN are 2.3 eV for holes and 0.1 for electrons, against a measured 1.2 and 2.8 (Supardan and colleagues, 2019)."], "against_photoemission": "This very pair wasn't compared. In the check's Ta₂O₅ on GaN, the insulator's conduction edge over the channel's valence edge is 0.78 eV above one group's measured value, and the barrier for holes is 0.44 eV above one group's measured value. This design may miss by another amount.", "quench_ps": 13.8, "partly_crystallised": false, "strongest_bragg_peak_of_the_cations": 0.255, "barriers_ev": {"electrons": 1.053, "holes": 1.541}, "r2scan_gap_at_one_k_point_ev": 2.327, "largest_force_left_ev_angstrom": 0.357, "structure_from_learned_potential": {"lattice_angstrom": [[9.567, 5.524, 0.0], [-9.567, 5.524, 0.0], [0.0, 0.0, 45.947]], "sites_fractional": [["Ga", 0.9981, 0.5033, 0.6114], ["Ga", 0.1742, 0.8325, 0.6097], ["Ga", 0.9997, 0.0022, 0.6115], ["Ga", 0.1628, 0.3414, 0.6083], ["Ga", 0.3353, 0.6662, 0.6121], ["Ga", 0.3287, 0.1648, 0.6116], ["Ga", 0.4967, 0.4983, 0.6102], ["Ga", 0.6693, 0.8363, 0.6103], ["Ga", 0.5017, 0.0007, 0.6129], ["Ga", 0.6646, 0.332, 0.6105], ["Ga", 0.8276, 0.661, 0.6112], ["Ga", 0.8337, 0.1688, 0.6081], ["N", 0.1679, 0.6618, 0.596], ["N", 0.3374, 0.0027, 0.597], ["N", 0.1638, 0.1706, 0.5973], ["N", 0.3352, 0.5027, 0.5952], ["N", 0.5007, 0.8356, 0.5973], ["N", 0.4971, 0.3306, 0.5974], ["N", 0.6641, 0.667, 0.597], ["N", 0.8351, 0.001, 0.5961], ["N", 0.6632, 0.1653, 0.5965], ["N", 0.8297, 0.4979, 0.5961], ["N", 0.0007, 0.832, 0.5991], ["N", 0.9954, 0.3376, 0.5953], ["Ga", 0.167, 0.665, 0.5542], ["Ga", 0.3349, 0.0006, 0.5546], ["Ga", 0.1664, 0.1672, 0.5545], ["Ga", 0.3341, 0.5013, 0.5538], ["Ga", 0.4995, 0.8337, 0.5549], ["Ga", 0.4996, 0.3327, 0.5546], ["Ga", 0.666, 0.6666, 0.5544], ["Ga", 0.8336, 0.9999, 0.5539], ["Ga", 0.6652, 0.166, 0.5543], ["Ga", 0.8331, 0.4994, 0.5542], ["Ga", 0.0001, 0.8329, 0.5551], ["Ga", 0.9995, 0.3347, 0.5535], ["N", 0.0, 0.5, 0.5402], ["N", 0.1667, 0.8333, 0.5402], ["N", 0.0, 0.0, 0.5402], ["N", 0.1667, 0.3333, 0.5402], ["N", 0.3333, 0.6667, 0.5402], ["N", 0.3333, 0.1667, 0.5402], ["N", 0.5, 0.5, 0.5402], ["N", 0.6667, 0.8333, 0.5402], ["N", 0.5, 0.0, 0.5402], ["N", 0.6667, 0.3333, 0.5402], ["N", 0.8333, 0.6667, 0.5402], ["N", 0.8333, 0.1667, 0.5402], ["Ga", 0.0, 0.5, 0.4976], ["Ga", 0.1667, 0.8333, 0.4976], ["Ga", 0.0, 0.0, 0.4976], ["Ga", 0.1667, 0.3333, 0.4976], ["Ga", 0.3333, 0.6667, 0.4976], ["Ga", 0.3333, 0.1667, 0.4976], ["Ga", 0.5, 0.5, 0.4976], ["Ga", 0.6667, 0.8333, 0.4976], ["Ga", 0.5, 0.0, 0.4976], ["Ga", 0.6667, 0.3333, 0.4976], ["Ga", 0.8333, 0.6667, 0.4976], ["Ga", 0.8333, 0.1667, 0.4976], ["N", 0.1667, 0.6667, 0.4837], ["N", 0.3333, 1.0, 0.4837], ["N", 0.1667, 0.1667, 0.4837], ["N", 0.3333, 0.5, 0.4837], ["N", 0.5, 0.8333, 0.4837], ["N", 0.5, 0.3333, 0.4837], ["N", 0.6667, 0.6667, 0.4837], ["N", 0.8333, 1.0, 0.4837], ["N", 0.6667, 0.1667, 0.4837], ["N", 0.8333, 0.5, 0.4837], ["N", 0.0, 0.8333, 0.4837], ["N", 1.0, 0.3333, 0.4837], ["Ga", 0.1667, 0.6667, 0.4411], ["Ga", 0.3333, 1.0, 0.4411], ["Ga", 0.1667, 0.1667, 0.4411], ["Ga", 0.3333, 0.5, 0.4411], ["Ga", 0.5, 0.8333, 0.4411], ["Ga", 0.5, 0.3333, 0.4411], ["Ga", 0.6667, 0.6667, 0.4411], ["Ga", 0.8333, 1.0, 0.4411], ["Ga", 0.6667, 0.1667, 0.4411], ["Ga", 0.8333, 0.5, 0.4411], ["Ga", 0.0, 0.8333, 0.4411], ["Ga", 1.0, 0.3333, 0.4411], ["N", 0.0, 0.5, 0.4271], ["N", 0.1667, 0.8333, 0.4271], ["N", 0.0, 0.0, 0.4271], ["N", 0.1667, 0.3333, 0.4271], ["N", 0.3333, 0.6667, 0.4271], ["N", 0.3333, 0.1667, 0.4271], ["N", 0.5, 0.5, 0.4271], ["N", 0.6667, 0.8333, 0.4271], ["N", 0.5, 0.0, 0.4271], ["N", 0.6667, 0.3333, 0.4271], ["N", 0.8333, 0.6667, 0.4271], ["N", 0.8333, 0.1667, 0.4271], ["Ga", 0.0, 0.5, 0.3845], ["Ga", 0.1667, 0.8333, 0.3845], ["Ga", 0.0, 0.0, 0.3845], ["Ga", 0.1667, 0.3333, 0.3845], ["Ga", 0.3333, 0.6667, 0.3845], ["Ga", 0.3333, 0.1667, 0.3845], ["Ga", 0.5, 0.5, 0.3845], ["Ga", 0.6667, 0.8333, 0.3845], ["Ga", 0.5, 0.0, 0.3845], ["Ga", 0.6667, 0.3333, 0.3845], ["Ga", 0.8333, 0.6667, 0.3845], ["Ga", 0.8333, 0.1667, 0.3845], ["N", 0.1667, 0.6667, 0.3706], ["N", 0.3333, 1.0, 0.3706], ["N", 0.1667, 0.1667, 0.3706], ["N", 0.3333, 0.5, 0.3706], ["N", 0.5, 0.8333, 0.3706], ["N", 0.5, 0.3333, 0.3706], ["N", 0.6667, 0.6667, 0.3706], ["N", 0.8333, 1.0, 0.3706], ["N", 0.6667, 0.1667, 0.3706], ["N", 0.8333, 0.5, 0.3706], ["N", 0.0, 0.8333, 0.3706], ["N", 1.0, 0.3333, 0.3706], ["H", 0.3333, 1.0, 0.3484], ["H", 0.1667, 0.1667, 0.3484], ["H", 0.3333, 0.5, 0.3484], ["H", 0.5, 0.8333, 0.3484], ["H", 0.6667, 0.6667, 0.3484], ["H", 0.6667, 0.1667, 0.3484], ["H", 0.8333, 0.5, 0.3484], ["H", 0.0, 0.8333, 0.3484], ["H", 1.0, 0.3333, 0.3484], ["Ga", 0.9994, 0.5024, 0.0006], ["Ga", 0.1656, 0.8443, 0.0001], ["Ga", 0.9967, 0.0024, 0.0], ["Ga", 0.1659, 0.3358, 0.0028], ["Ga", 0.3313, 0.6709, 1.0], ["Ga", 0.3388, 0.1779, 0.0011], ["Ga", 0.4998, 0.5067, 0.0025], ["Ga", 0.667, 0.8387, 0.9998], ["Ga", 0.4936, 0.0067, 0.9969], ["Ga", 0.6732, 0.3456, 0.9983], ["Ga", 0.832, 0.6724, 0.0037], ["Ga", 0.8342, 0.1681, 0.9992], ["N", 0.1647, 0.6741, 0.0128], ["N", 0.3326, 0.0074, 0.0144], ["N", 0.167, 0.169, 0.0138], ["N", 0.3311, 0.5056, 0.0152], ["N", 0.4972, 0.8402, 0.0119], ["N", 0.5066, 0.3411, 0.0143], ["N", 0.6639, 0.6728, 0.0153], ["N", 0.8324, 0.0035, 0.015], ["N", 0.6654, 0.1717, 0.011], ["N", 0.8367, 0.5057, 0.0149], ["N", 0.0014, 0.8403, 0.0155], ["N", 0.998, 0.3357, 0.0145], ["Ga", 0.1663, 0.6679, 0.056], ["Ga", 0.3336, 0.0006, 0.0564], ["Ga", 0.1664, 0.166, 0.0565], ["Ga", 0.3332, 0.5011, 0.0572], ["Ga", 0.4999, 0.8348, 0.0555], ["Ga", 0.5016, 0.3341, 0.0567], ["Ga", 0.6662, 0.668, 0.0572], ["Ga", 0.8334, 0.0003, 0.0566], ["Ga", 0.6662, 0.1671, 0.055], ["Ga", 0.8337, 0.5, 0.0569], ["Ga", 0.0012, 0.835, 0.0571], ["Ga", 0.999, 0.3331, 0.0568], ["N", 0.0, 0.5, 0.0705], ["N", 0.1667, 0.8333, 0.0705], ["N", 0.0, 0.0, 0.0705], ["N", 0.1667, 0.3333, 0.0705], ["N", 0.3333, 0.6667, 0.0705], ["N", 0.3333, 0.1667, 0.0705], ["N", 0.5, 0.5, 0.0705], ["N", 0.6667, 0.8333, 0.0705], ["N", 0.5, 0.0, 0.0705], ["N", 0.6667, 0.3333, 0.0705], ["N", 0.8333, 0.6667, 0.0705], ["N", 0.8333, 0.1667, 0.0705], ["Ga", 0.0, 0.5, 0.113], ["Ga", 0.1667, 0.8333, 0.113], ["Ga", 0.0, 0.0, 0.113], ["Ga", 0.1667, 0.3333, 0.113], ["Ga", 0.3333, 0.6667, 0.113], ["Ga", 0.3333, 0.1667, 0.113], ["Ga", 0.5, 0.5, 0.113], ["Ga", 0.6667, 0.8333, 0.113], ["Ga", 0.5, 0.0, 0.113], ["Ga", 0.6667, 0.3333, 0.113], ["Ga", 0.8333, 0.6667, 0.113], ["Ga", 0.8333, 0.1667, 0.113], ["N", 0.1667, 0.6667, 0.127], ["N", 0.3333, 1.0, 0.127], ["N", 0.1667, 0.1667, 0.127], ["N", 0.3333, 0.5, 0.127], ["N", 0.5, 0.8333, 0.127], ["N", 0.5, 0.3333, 0.127], ["N", 0.6667, 0.6667, 0.127], ["N", 0.8333, 1.0, 0.127], ["N", 0.6667, 0.1667, 0.127], ["N", 0.8333, 0.5, 0.127], ["N", 0.0, 0.8333, 0.127], ["N", 1.0, 0.3333, 0.127], ["Ga", 0.1667, 0.6667, 0.1696], ["Ga", 0.3333, 1.0, 0.1696], ["Ga", 0.1667, 0.1667, 0.1696], ["Ga", 0.3333, 0.5, 0.1696], ["Ga", 0.5, 0.8333, 0.1696], ["Ga", 0.5, 0.3333, 0.1696], ["Ga", 0.6667, 0.6667, 0.1696], ["Ga", 0.8333, 1.0, 0.1696], ["Ga", 0.6667, 0.1667, 0.1696], ["Ga", 0.8333, 0.5, 0.1696], ["Ga", 0.0, 0.8333, 0.1696], ["Ga", 1.0, 0.3333, 0.1696], ["N", 0.0, 0.5, 0.1835], ["N", 0.1667, 0.8333, 0.1835], ["N", 0.0, 0.0, 0.1835], ["N", 0.1667, 0.3333, 0.1835], ["N", 0.3333, 0.6667, 0.1835], ["N", 0.3333, 0.1667, 0.1835], ["N", 0.5, 0.5, 0.1835], ["N", 0.6667, 0.8333, 0.1835], ["N", 0.5, 0.0, 0.1835], ["N", 0.6667, 0.3333, 0.1835], ["N", 0.8333, 0.6667, 0.1835], ["N", 0.8333, 0.1667, 0.1835], ["Ga", 0.0, 0.5, 0.2261], ["Ga", 0.1667, 0.8333, 0.2261], ["Ga", 0.0, 0.0, 0.2261], ["Ga", 0.1667, 0.3333, 0.2261], ["Ga", 0.3333, 0.6667, 0.2261], ["Ga", 0.3333, 0.1667, 0.2261], ["Ga", 0.5, 0.5, 0.2261], ["Ga", 0.6667, 0.8333, 0.2261], ["Ga", 0.5, 0.0, 0.2261], ["Ga", 0.6667, 0.3333, 0.2261], ["Ga", 0.8333, 0.6667, 0.2261], ["Ga", 0.8333, 0.1667, 0.2261], ["N", 0.1667, 0.6667, 0.24], ["N", 0.3333, 1.0, 0.24], ["N", 0.1667, 0.1667, 0.24], ["N", 0.3333, 0.5, 0.24], ["N", 0.5, 0.8333, 0.24], ["N", 0.5, 0.3333, 0.24], ["N", 0.6667, 0.6667, 0.24], ["N", 0.8333, 1.0, 0.24], ["N", 0.6667, 0.1667, 0.24], ["N", 0.8333, 0.5, 0.24], ["N", 0.0, 0.8333, 0.24], ["N", 1.0, 0.3333, 0.24], ["H", 0.3333, 1.0, 0.2622], ["H", 0.1667, 0.1667, 0.2622], ["H", 0.3333, 0.5, 0.2622], ["H", 0.5, 0.8333, 0.2622], ["H", 0.6667, 0.6667, 0.2622], ["H", 0.6667, 0.1667, 0.2622], ["H", 0.8333, 0.5, 0.2622], ["H", 0.0, 0.8333, 0.2622], ["H", 1.0, 0.3333, 0.2622], ["O", 0.0008, 0.0409, 0.706], ["O", 0.4728, 0.6176, 0.817], ["O", 0.9759, 0.5541, 0.6498], ["Ta", 0.7708, 0.4986, 0.6792], ["O", 0.3872, 0.5465, 0.7082], ["Ta", 0.3063, 0.4539, 0.6704], ["O", 0.977, 0.457, 0.8399], ["O", 0.6875, 0.8631, 0.6508], ["O", 0.2875, 0.203, 0.911], ["O", 0.6256, 0.9242, 0.8026], ["O", 0.7564, 0.7804, 0.7], ["O", 0.8405, 0.1934, 0.6473], ["Ta", 0.33, 0.6933, 0.7257], ["O", 0.7253, 0.6625, 0.8675], ["O", 0.8174, 0.3557, 0.6943], ["O", 0.4447, 0.1265, 0.8165], ["Ta", 0.4046, 0.3843, 0.9314], ["Ta", 0.7141, 0.1875, 0.6748], ["O", 0.1469, 0.2832, 0.8593], ["O", 0.1848, 0.1959, 0.7658], ["O", 0.2709, 0.8841, 0.8514], ["O", 0.3367, 0.327, 0.8081], ["O", 0.5612, 0.4379, 0.9107], ["O", 0.1941, 0.4795, 0.7468], ["O", 0.6782, 0.7322, 0.7549], ["O", 0.1982, 0.6181, 0.6938], ["O", 0.6806, 0.8674, 0.9605], ["O", 0.1253, 0.957, 0.909], ["Ta", 0.1762, 0.4844, 0.94], ["O", 0.0005, 0.1366, 0.909], ["O", 0.3957, 0.6747, 0.651], ["O", 0.6945, 0.0007, 0.9052], ["O", 0.2262, 0.2764, 0.6864], ["O", 0.974, 0.6562, 0.9248], ["Ta", 0.4304, 0.0614, 0.7311], ["O", 0.6668, 0.3193, 0.6513], ["O", 0.7265, 0.408, 0.9597], ["O", 0.3599, 0.211, 0.9601], ["O", 0.9269, 0.6256, 0.6998], ["O", 0.7701, 0.6125, 0.6492], ["Al", 0.5253, 0.8357, 0.6662], ["O", 0.7192, 0.4599, 0.8314], ["O", 0.571, 0.1591, 0.7064], ["O", 0.4354, 0.7193, 0.7624], ["O", 0.2918, 0.645, 0.9599], ["O", 0.1604, 0.4143, 0.6448], ["Ta", 0.3944, 0.067, 0.8605], ["O", 0.363, 0.8787, 0.7173], ["Ta", 0.697, 0.1441, 0.8836], ["O", 0.9404, 0.497, 0.7838], ["Ta", 0.0545, 0.3957, 0.867], ["O", 0.4093, 0.1764, 0.7625], ["O", 0.7583, 0.2637, 0.916], ["O", 0.7606, 0.7875, 0.81], ["O", 0.1807, 0.6968, 0.7491], ["O", 0.4374, 0.0199, 0.9589], ["O", 0.7485, 0.2422, 0.806], ["Al", 0.1555, 0.8168, 0.8223], ["O", 0.3063, 0.4699, 0.9144], ["O", 0.2044, 0.4537, 0.8005], ["O", 0.0435, 0.4518, 0.906], ["O", 0.1605, 0.8931, 0.9599], ["Ta", 0.6487, 0.4536, 0.8693], ["O", 0.9724, 0.9675, 0.8593], ["O", 0.2434, 0.5399, 0.8583], ["O", 0.4048, 0.0339, 0.9017], ["O", 0.4588, 0.4843, 0.7556], ["O", 0.2065, 0.7069, 0.8071], ["Ta", 0.8578, 0.7893, 0.8429], ["O", 0.1724, 0.9549, 0.7997], ["Ta", 0.2782, 0.3912, 0.7678], ["O", 0.1051, 0.8736, 0.6841], ["O", 0.9805, 0.7296, 0.8333], ["Ta", 0.5919, 0.6437, 0.7196], ["Ta", 0.855, 0.4543, 0.93], ["O", 0.8425, 0.7045, 0.9654], ["Ta", 0.9646, 0.816, 0.9366], ["O", 0.2789, 0.1144, 0.6495], ["Al", 0.8399, 0.4232, 0.8152], ["Ta", 0.0997, 0.6999, 0.676], ["Ta", 0.8429, 0.9583, 0.6827], ["Ta", 0.5865, 0.7498, 0.7889], ["O", 0.7542, 0.0553, 0.6959], ["O", 0.9762, 0.9871, 0.96], ["O", 0.5231, 0.0367, 0.7668], ["Ta", 0.1293, 0.5695, 0.7795], ["O", 0.8676, 0.2183, 0.866], ["O", 0.5248, 0.7866, 0.7042], ["O", 0.4459, 0.4522, 0.6492], ["O", 0.6341, 0.5082, 0.7048], ["O", 0.9861, 0.0075, 0.6521], ["O", 0.1717, 0.3449, 0.9623], ["Ta", 0.1152, 0.1073, 0.8851], ["Ta", 0.8186, 0.9982, 0.9362], ["O", 0.5832, 0.2493, 0.8719], ["O", 0.2914, 0.0893, 0.7137], ["Ta", 0.2932, 0.143, 0.7927], ["O", 0.8514, 0.1507, 0.9601], ["O", 0.0018, 0.4722, 0.9595], ["Ta", 0.5875, 0.0757, 0.8051], ["O", 0.5672, 0.0368, 0.8497], ["O", 0.4593, 0.4381, 0.8606], ["O", 0.2684, 0.1298, 0.8552], ["O", 0.803, 0.4842, 0.8909], ["Ta", 0.1681, 0.0704, 0.683], ["O", 0.843, 0.8505, 0.9152], ["Ta", 0.3102, 0.0439, 0.9357], ["O", 0.5393, 0.9992, 0.6538], ["O", 0.4807, 0.4989, 0.9634], ["O", 0.2237, 0.8001, 0.6459], ["Ta", 0.3343, 0.4566, 0.838]]}, "structure_after_r2scan": {"lattice_angstrom": [[9.567, 5.524, 0.0], [-9.567, 5.524, 0.0], [0.0, 0.0, 45.947]], "sites_fractional": [["Ga", 0.0026, 0.5066, 0.6125], ["Ga", 0.1765, 0.8326, 0.6099], ["Ga", 0.0044, 0.0032, 0.6098], ["Ga", 0.1654, 0.3403, 0.6083], ["Ga", 0.3389, 0.6671, 0.6109], ["Ga", 0.3314, 0.1659, 0.6113], ["Ga", 0.4978, 0.4994, 0.611], ["Ga", 0.6709, 0.8368, 0.6097], ["Ga", 0.5038, 0.0021, 0.6123], ["Ga", 0.6694, 0.3339, 0.6103], ["Ga", 0.8313, 0.6637, 0.6105], ["Ga", 0.8362, 0.1667, 0.6103], ["N", 0.1702, 0.6628, 0.5961], ["N", 0.3391, 0.0032, 0.5969], ["N", 0.1683, 0.172, 0.5965], ["N", 0.3365, 0.5021, 0.5951], ["N", 0.5034, 0.8376, 0.5967], ["N", 0.5008, 0.3326, 0.5979], ["N", 0.6657, 0.667, 0.5971], ["N", 0.8378, 0.0018, 0.5959], ["N", 0.6684, 0.1664, 0.5971], ["N", 0.8348, 0.5, 0.5963], ["N", 0.0045, 0.8327, 0.5985], ["N", 0.9955, 0.3368, 0.5967], ["Ga", 0.1669, 0.6649, 0.5542], ["Ga", 0.335, 0.0007, 0.5545], ["Ga", 0.1672, 0.1678, 0.5541], ["Ga", 0.3342, 0.501, 0.5537], ["Ga", 0.5, 0.8341, 0.5544], ["Ga", 0.5, 0.3333, 0.5548], ["Ga", 0.666, 0.6664, 0.5544], ["Ga", 0.8338, 0.0005, 0.5539], ["Ga", 0.6665, 0.1661, 0.5546], ["Ga", 0.8341, 0.4997, 0.5543], ["Ga", 0.0006, 0.8329, 0.5548], ["Ga", 0.9988, 0.3344, 0.5543], ["N", 0.0, 0.5, 0.5402], ["N", 0.1667, 0.8333, 0.5402], ["N", 0.0, 0.0, 0.5402], ["N", 0.1667, 0.3333, 0.5402], ["N", 0.3333, 0.6667, 0.5402], ["N", 0.3333, 0.1667, 0.5402], ["N", 0.5, 0.5, 0.5402], ["N", 0.6667, 0.8333, 0.5402], ["N", 0.5, 0.0, 0.5402], ["N", 0.6667, 0.3333, 0.5402], ["N", 0.8333, 0.6667, 0.5402], ["N", 0.8333, 0.1667, 0.5402], ["Ga", 0.0, 0.5, 0.4976], ["Ga", 0.1667, 0.8333, 0.4976], ["Ga", 0.0, 0.0, 0.4976], ["Ga", 0.1667, 0.3333, 0.4976], ["Ga", 0.3333, 0.6667, 0.4976], ["Ga", 0.3333, 0.1667, 0.4976], ["Ga", 0.5, 0.5, 0.4976], ["Ga", 0.6667, 0.8333, 0.4976], ["Ga", 0.5, 0.0, 0.4976], ["Ga", 0.6667, 0.3333, 0.4976], ["Ga", 0.8333, 0.6667, 0.4976], ["Ga", 0.8333, 0.1667, 0.4976], ["N", 0.1667, 0.6667, 0.4837], ["N", 0.3333, 1.0, 0.4837], ["N", 0.1667, 0.1667, 0.4837], ["N", 0.3333, 0.5, 0.4837], ["N", 0.5, 0.8333, 0.4837], ["N", 0.5, 0.3333, 0.4837], ["N", 0.6667, 0.6667, 0.4837], ["N", 0.8333, 1.0, 0.4837], ["N", 0.6667, 0.1667, 0.4837], ["N", 0.8333, 0.5, 0.4837], ["N", 0.0, 0.8333, 0.4837], ["N", 1.0, 0.3333, 0.4837], ["Ga", 0.1667, 0.6667, 0.4411], ["Ga", 0.3333, 1.0, 0.4411], ["Ga", 0.1667, 0.1667, 0.4411], ["Ga", 0.3333, 0.5, 0.4411], ["Ga", 0.5, 0.8333, 0.4411], ["Ga", 0.5, 0.3333, 0.4411], ["Ga", 0.6667, 0.6667, 0.4411], ["Ga", 0.8333, 1.0, 0.4411], ["Ga", 0.6667, 0.1667, 0.4411], ["Ga", 0.8333, 0.5, 0.4411], ["Ga", 0.0, 0.8333, 0.4411], ["Ga", 1.0, 0.3333, 0.4411], ["N", 0.0, 0.5, 0.4271], ["N", 0.1667, 0.8333, 0.4271], ["N", 0.0, 0.0, 0.4271], ["N", 0.1667, 0.3333, 0.4271], ["N", 0.3333, 0.6667, 0.4271], ["N", 0.3333, 0.1667, 0.4271], ["N", 0.5, 0.5, 0.4271], ["N", 0.6667, 0.8333, 0.4271], ["N", 0.5, 0.0, 0.4271], ["N", 0.6667, 0.3333, 0.4271], ["N", 0.8333, 0.6667, 0.4271], ["N", 0.8333, 0.1667, 0.4271], ["Ga", 0.0, 0.5, 0.3845], ["Ga", 0.1667, 0.8333, 0.3845], ["Ga", 0.0, 0.0, 0.3845], ["Ga", 0.1667, 0.3333, 0.3845], ["Ga", 0.3333, 0.6667, 0.3845], ["Ga", 0.3333, 0.1667, 0.3845], ["Ga", 0.5, 0.5, 0.3845], ["Ga", 0.6667, 0.8333, 0.3845], ["Ga", 0.5, 0.0, 0.3845], ["Ga", 0.6667, 0.3333, 0.3845], ["Ga", 0.8333, 0.6667, 0.3845], ["Ga", 0.8333, 0.1667, 0.3845], ["N", 0.1667, 0.6667, 0.3706], ["N", 0.3333, 1.0, 0.3706], ["N", 0.1667, 0.1667, 0.3706], ["N", 0.3333, 0.5, 0.3706], ["N", 0.5, 0.8333, 0.3706], ["N", 0.5, 0.3333, 0.3706], ["N", 0.6667, 0.6667, 0.3706], ["N", 0.8333, 1.0, 0.3706], ["N", 0.6667, 0.1667, 0.3706], ["N", 0.8333, 0.5, 0.3706], ["N", 0.0, 0.8333, 0.3706], ["N", 1.0, 0.3333, 0.3706], ["H", 0.3333, 1.0, 0.3484], ["H", 0.1667, 0.1667, 0.3484], ["H", 0.3333, 0.5, 0.3484], ["H", 0.5, 0.8333, 0.3484], ["H", 0.6667, 0.6667, 0.3484], ["H", 0.6667, 0.1667, 0.3484], ["H", 0.8333, 0.5, 0.3484], ["H", 0.0, 0.8333, 0.3484], ["H", 1.0, 0.3333, 0.3484], ["Ga", 0.9974, 0.4955, 0.9999], ["Ga", 0.1638, 0.8362, 0.0002], ["Ga", 0.9955, 0.995, 0.9995], ["Ga", 0.1644, 0.3297, 0.0029], ["Ga", 0.3295, 0.6637, 0.9993], ["Ga", 0.3366, 0.1705, 0.0007], ["Ga", 0.4984, 0.4992, 0.0013], ["Ga", 0.6652, 0.8322, 0.0004], ["Ga", 0.4922, 0.9998, 0.997], ["Ga", 0.6724, 0.3383, 0.9983], ["Ga", 0.8309, 0.6659, 0.0042], ["Ga", 0.8334, 0.1609, 0.9984], ["N", 0.1635, 0.667, 0.0126], ["N", 0.3306, 0.0012, 0.0142], ["N", 0.1655, 0.1627, 0.0137], ["N", 0.331, 0.4998, 0.0148], ["N", 0.4951, 0.8337, 0.012], ["N", 0.5048, 0.334, 0.0139], ["N", 0.6617, 0.6654, 0.0151], ["N", 0.8321, 0.9975, 0.0148], ["N", 0.6648, 0.1648, 0.011], ["N", 0.8355, 0.4988, 0.0149], ["N", 0.0005, 0.8345, 0.0155], ["N", 0.9962, 0.3294, 0.0143], ["Ga", 0.166, 0.6668, 0.0559], ["Ga", 0.3333, 0.0001, 0.0564], ["Ga", 0.1662, 0.1651, 0.0565], ["Ga", 0.3333, 0.5006, 0.0569], ["Ga", 0.4992, 0.8339, 0.0555], ["Ga", 0.5013, 0.3334, 0.0564], ["Ga", 0.6655, 0.6669, 0.0571], ["Ga", 0.8336, 1.0, 0.0565], ["Ga", 0.6663, 0.1662, 0.055], ["Ga", 0.8336, 0.499, 0.0569], ["Ga", 0.001, 0.8346, 0.0571], ["Ga", 0.9986, 0.3324, 0.0566], ["N", 0.0, 0.5, 0.0705], ["N", 0.1667, 0.8333, 0.0705], ["N", 0.0, 0.0, 0.0705], ["N", 0.1667, 0.3333, 0.0705], ["N", 0.3333, 0.6667, 0.0705], ["N", 0.3333, 0.1667, 0.0705], ["N", 0.5, 0.5, 0.0705], ["N", 0.6667, 0.8333, 0.0705], ["N", 0.5, 0.0, 0.0705], ["N", 0.6667, 0.3333, 0.0705], ["N", 0.8333, 0.6667, 0.0705], ["N", 0.8333, 0.1667, 0.0705], ["Ga", 0.0, 0.5, 0.113], ["Ga", 0.1667, 0.8333, 0.113], ["Ga", 0.0, 0.0, 0.113], ["Ga", 0.1667, 0.3333, 0.113], ["Ga", 0.3333, 0.6667, 0.113], ["Ga", 0.3333, 0.1667, 0.113], ["Ga", 0.5, 0.5, 0.113], ["Ga", 0.6667, 0.8333, 0.113], ["Ga", 0.5, 0.0, 0.113], ["Ga", 0.6667, 0.3333, 0.113], ["Ga", 0.8333, 0.6667, 0.113], ["Ga", 0.8333, 0.1667, 0.113], ["N", 0.1667, 0.6667, 0.127], ["N", 0.3333, 1.0, 0.127], ["N", 0.1667, 0.1667, 0.127], ["N", 0.3333, 0.5, 0.127], ["N", 0.5, 0.8333, 0.127], ["N", 0.5, 0.3333, 0.127], ["N", 0.6667, 0.6667, 0.127], ["N", 0.8333, 1.0, 0.127], ["N", 0.6667, 0.1667, 0.127], ["N", 0.8333, 0.5, 0.127], ["N", 0.0, 0.8333, 0.127], ["N", 1.0, 0.3333, 0.127], ["Ga", 0.1667, 0.6667, 0.1696], ["Ga", 0.3333, 1.0, 0.1696], ["Ga", 0.1667, 0.1667, 0.1696], ["Ga", 0.3333, 0.5, 0.1696], ["Ga", 0.5, 0.8333, 0.1696], ["Ga", 0.5, 0.3333, 0.1696], ["Ga", 0.6667, 0.6667, 0.1696], ["Ga", 0.8333, 1.0, 0.1696], ["Ga", 0.6667, 0.1667, 0.1696], ["Ga", 0.8333, 0.5, 0.1696], ["Ga", 0.0, 0.8333, 0.1696], ["Ga", 1.0, 0.3333, 0.1696], ["N", 0.0, 0.5, 0.1835], ["N", 0.1667, 0.8333, 0.1835], ["N", 0.0, 0.0, 0.1835], ["N", 0.1667, 0.3333, 0.1835], ["N", 0.3333, 0.6667, 0.1835], ["N", 0.3333, 0.1667, 0.1835], ["N", 0.5, 0.5, 0.1835], ["N", 0.6667, 0.8333, 0.1835], ["N", 0.5, 0.0, 0.1835], ["N", 0.6667, 0.3333, 0.1835], ["N", 0.8333, 0.6667, 0.1835], ["N", 0.8333, 0.1667, 0.1835], ["Ga", 0.0, 0.5, 0.2261], ["Ga", 0.1667, 0.8333, 0.2261], ["Ga", 0.0, 0.0, 0.2261], ["Ga", 0.1667, 0.3333, 0.2261], ["Ga", 0.3333, 0.6667, 0.2261], ["Ga", 0.3333, 0.1667, 0.2261], ["Ga", 0.5, 0.5, 0.2261], ["Ga", 0.6667, 0.8333, 0.2261], ["Ga", 0.5, 0.0, 0.2261], ["Ga", 0.6667, 0.3333, 0.2261], ["Ga", 0.8333, 0.6667, 0.2261], ["Ga", 0.8333, 0.1667, 0.2261], ["N", 0.1667, 0.6667, 0.24], ["N", 0.3333, 1.0, 0.24], ["N", 0.1667, 0.1667, 0.24], ["N", 0.3333, 0.5, 0.24], ["N", 0.5, 0.8333, 0.24], ["N", 0.5, 0.3333, 0.24], ["N", 0.6667, 0.6667, 0.24], ["N", 0.8333, 1.0, 0.24], ["N", 0.6667, 0.1667, 0.24], ["N", 0.8333, 0.5, 0.24], ["N", 0.0, 0.8333, 0.24], ["N", 1.0, 0.3333, 0.24], ["H", 0.3333, 1.0, 0.2622], ["H", 0.1667, 0.1667, 0.2622], ["H", 0.3333, 0.5, 0.2622], ["H", 0.5, 0.8333, 0.2622], ["H", 0.6667, 0.6667, 0.2622], ["H", 0.6667, 0.1667, 0.2622], ["H", 0.8333, 0.5, 0.2622], ["H", 0.0, 0.8333, 0.2622], ["H", 1.0, 0.3333, 0.2622], ["O", 0.0069, 0.0656, 0.7025], ["O", 0.4556, 0.5875, 0.8215], ["O", 0.9937, 0.5595, 0.6521], ["Ta", 0.799, 0.5076, 0.6782], ["O", 0.412, 0.5458, 0.711], ["Ta", 0.3063, 0.4591, 0.6721], ["O", 0.9619, 0.4081, 0.8388], ["O", 0.6852, 0.8662, 0.6499], ["O", 0.282, 0.1731, 0.9091], ["O", 0.5974, 0.8657, 0.8018], ["O", 0.7783, 0.8165, 0.696], ["O", 0.8366, 0.1568, 0.6513], ["Ta", 0.3312, 0.6732, 0.7258], ["O", 0.7131, 0.621, 0.866], ["O", 0.8131, 0.3487, 0.6964], ["O", 0.4236, 0.0659, 0.8162], ["Ta", 0.3997, 0.3567, 0.9305], ["Ta", 0.7031, 0.1807, 0.6775], ["O", 0.1301, 0.2412, 0.859], ["O", 0.1705, 0.1596, 0.7697], ["O", 0.2457, 0.8341, 0.8528], ["O", 0.3186, 0.2881, 0.8115], ["O", 0.5583, 0.4041, 0.9111], ["O", 0.196, 0.4498, 0.7468], ["O", 0.669, 0.7099, 0.7513], ["O", 0.212, 0.59, 0.6916], ["O", 0.676, 0.8446, 0.9609], ["O", 0.1183, 0.9265, 0.9085], ["Ta", 0.1729, 0.4648, 0.9395], ["O", 0.9908, 0.1033, 0.9074], ["O", 0.3966, 0.6775, 0.6494], ["O", 0.6823, 0.9666, 0.9067], ["O", 0.2432, 0.2833, 0.6876], ["O", 0.9547, 0.6253, 0.9223], ["Ta", 0.4111, 0.033, 0.7311], ["O", 0.6886, 0.3242, 0.6507], ["O", 0.7238, 0.3843, 0.9592], ["O", 0.349, 0.1867, 0.9593], ["O", 0.9519, 0.6282, 0.7009], ["O", 0.7889, 0.6191, 0.6489], ["Al", 0.5224, 0.8367, 0.6649], ["O", 0.7038, 0.4085, 0.8303], ["O", 0.5562, 0.1379, 0.7069], ["O", 0.4245, 0.6995, 0.7623], ["O", 0.2889, 0.6256, 0.9594], ["O", 0.1611, 0.4007, 0.6456], ["Ta", 0.3784, 0.0165, 0.8602], ["O", 0.3253, 0.8484, 0.714], ["Ta", 0.677, 0.1041, 0.8845], ["O", 0.9254, 0.4493, 0.7825], ["Ta", 0.0354, 0.3509, 0.8675], ["O", 0.3809, 0.1261, 0.7651], ["O", 0.7402, 0.2295, 0.9161], ["O", 0.7413, 0.7354, 0.8077], ["O", 0.165, 0.6557, 0.7466], ["O", 0.4331, 0.0012, 0.9589], ["O", 0.7317, 0.1883, 0.805], ["Al", 0.1333, 0.7728, 0.823], ["O", 0.2998, 0.4428, 0.9142], ["O", 0.1862, 0.4177, 0.8011], ["O", 0.0275, 0.4129, 0.9067], ["O", 0.1547, 0.8668, 0.9593], ["Ta", 0.6384, 0.4115, 0.8682], ["O", 0.9616, 0.9273, 0.8585], ["O", 0.2226, 0.4974, 0.8603], ["O", 0.3924, 0.9926, 0.9018], ["O", 0.455, 0.4796, 0.7711], ["O", 0.1899, 0.6741, 0.8047], ["Ta", 0.8419, 0.7493, 0.8413], ["O", 0.1424, 0.9123, 0.8019], ["Ta", 0.2649, 0.3571, 0.7711], ["O", 0.11, 0.8763, 0.6834], ["O", 0.9574, 0.6803, 0.8327], ["Ta", 0.6217, 0.6687, 0.7128], ["Ta", 0.8481, 0.4227, 0.929], ["O", 0.8407, 0.6804, 0.9657], ["Ta", 0.9574, 0.7879, 0.9361], ["O", 0.2879, 0.1217, 0.6496], ["Al", 0.824, 0.3699, 0.8139], ["Ta", 0.1264, 0.7106, 0.6789], ["Ta", 0.8533, 0.998, 0.6779], ["Ta", 0.5623, 0.6861, 0.7875], ["O", 0.7484, 0.0611, 0.6998], ["O", 0.9729, 0.9663, 0.9596], ["O", 0.5096, 0.9988, 0.7648], ["Ta", 0.1157, 0.5328, 0.778], ["O", 0.8465, 0.1753, 0.8667], ["O", 0.5203, 0.7887, 0.7025], ["O", 0.4506, 0.4666, 0.6502], ["O", 0.6628, 0.5275, 0.7018], ["O", 0.0006, 0.0186, 0.6499], ["O", 0.1618, 0.3252, 0.9624], ["Ta", 0.1043, 0.0711, 0.8837], ["Ta", 0.814, 0.9741, 0.9366], ["O", 0.5629, 0.2067, 0.8717], ["O", 0.2886, 0.0822, 0.7137], ["Ta", 0.2714, 0.0996, 0.7971], ["O", 0.8463, 0.1305, 0.9595], ["O", 0.9997, 0.4582, 0.9591], ["Ta", 0.5697, 0.0214, 0.8037], ["O", 0.5489, 0.9912, 0.8505], ["O", 0.4479, 0.3992, 0.8623], ["O", 0.2568, 0.0872, 0.8522], ["O", 0.7951, 0.4433, 0.8888], ["Ta", 0.1705, 0.0739, 0.6821], ["O", 0.8338, 0.8221, 0.9156], ["Ta", 0.303, 0.0177, 0.9352], ["O", 0.5381, 0.0019, 0.6535], ["O", 0.4734, 0.4728, 0.9625], ["O", 0.2299, 0.8037, 0.6463], ["Ta", 0.3244, 0.4227, 0.8404]]}, "definitions": "The barrier for holes is the channel's valence edge less the insulator's, and that for electrons is the insulator's conduction edge less the channel's. By our own rule, the glass's valence edge passes over one filled level for every 20 anions, which in oxides usually puts it 0.2 to 0.7 eV under the highest, and with nitrogen can put it further. Its conduction edge passes over up to as many empty levels that are spread over fewer than ten atoms.", "run_times": ["r²SCAN and HSE06 on the channel's crystal (4 atoms): 11 s on 16 vCPUs (Intel Xeon).", "melt, quench and vibrations of the glass with PET-MAD, 6 runs (102 atoms): 797 to 1,451 s each on 4 vCPUs (AMD EPYC, Intel Xeon).", "r²SCAN relaxation of the glass in the DFT code, 6 runs (102 atoms): 92 to 294 s each on 16 vCPUs (AMD EPYC).", "levels of the glass in the DFT code, once with HSE06 and twice with dielectric-dependent PBE0, 6 runs (102 atoms): 207 to 438 s each on 16 vCPUs (AMD EPYC, Intel Xeon).", "melt and quench of the insulator on the channel with PET-MAD, 10 runs (279 atoms): 1,148 to 1,778 s each on 16 vCPUs (AMD EPYC, Intel Xeon).", "r²SCAN relaxation of the stack in the DFT code, 10 runs (369 atoms): 401 to 1,709 s each on 16 vCPUs (AMD EPYC, Intel Xeon)."]}